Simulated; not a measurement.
{"formula": "Ba2CoInO5", "space_group": "P2_1", "property": "electric field gradients and quadrupole couplings", "method": {"name": "r²SCAN+U (U = 2.3 eV on Co)", "program": "dft", "known_error": "In our tests on 74 crystals, none a known magnet or with a U, 83 quadrupole couplings lay typically 10% from the measured ones, but small ones can be far off, and in four salts with nearly degenerate d orbitals Fe's Mössbauer splittings were mostly 1.6 to 3 times too large."}, "notes": ["The gradients are for atoms at rest. Vzz is the tensor's principal value of largest size. A coupling is the size of eQVzz/h, for the isotope's tabulated quadrupole moment Q (Stone, IAEA, INDC(NDS)-0833, 2021). A site's number counts its element's sites in the structure's order.", "Spin–orbit coupling is left out, which can move the gradients at and beside In. In our tests it moved some heavy elements' by next to nothing, and Bi's in Bi₂Se₃ by over half.", "The gradients are those of the magnetic state, whose order, uneven filling of the orbitals or slight distortion can give a site a gradient or an asymmetry that the structure's symmetry forbids. Where it makes a site's atoms differ, the largest is given. An NQR line leaves out the hyperfine field of that order, which would split it.", "The remaining notes are on the crystal's structure and ground state.", "In our tests on oxides, the gap in r²SCAN with a U missed measured ones by 0.5 eV on average, and was about as often too wide as too narrow.", "r²SCAN+U can choose the wrong magnetic order, or give one to a crystal that really has none.", "With a U, an order of the d orbitals can distort a crystal far more than it really does."], "caution": "Some of these results are doubtful; see the notes after them.", "structure": {"cell": {"a": 3.455, "b": 10.867, "c": 7.762, "beta": 102.8}, "sites": [["Ba", "2a", 0.1114, 0, 0.2306], ["Ba", "2a", 0.1374, 0.3656, 0.2706], ["Co", "2a", 0.4319, 0.2361, 0.896], ["In", "2a", 0.2123, 0.6589, 0.4162], ["O", "2a", 0.0563, 0.6568, 0.111], ["O", "2a", 0.2873, 0.0305, 0.583], ["O", "2a", 0.3266, 0.2898, 0.6458], ["O", "2a", 0.3484, 0.6785, 0.6932], ["O", "2a", 0.4927, 0.8819, 0.0026]], "relaxed_in": "r²SCAN+U (U = 2.3 eV on Co)", "starting_structure": "a calculated one from the Alexandria database"}, "values": {"sites": {"Ba1": {"Vzz_1e21_V_per_m2": -17.4, "asymmetry": 0.35, "isotope": "137Ba", "quadrupole_coupling_size_MHz": 99.1, "highest_NQR_line_MHz": 50.5}, "Ba2": {"Vzz_1e21_V_per_m2": 3.34, "asymmetry": 0.82, "isotope": "137Ba", "quadrupole_coupling_size_MHz": 19.1, "highest_NQR_line_MHz": 10.6}, "Co": {"Vzz_1e21_V_per_m2": 13.1, "asymmetry": 0.73, "isotope": "59Co", "quadrupole_coupling_size_MHz": 133, "highest_NQR_line_MHz": 27.0}, "In": {"Vzz_1e21_V_per_m2": 7.58, "asymmetry": 0.24, "Vzz_axis": "at 85° to its shortest bond (to O)", "isotope": "115In", "quadrupole_coupling_size_MHz": 142, "highest_NQR_line_MHz": 23.5}, "O1": {"Vzz_1e21_V_per_m2": 4.34, "asymmetry": 0.4, "isotope": "17O", "quadrupole_coupling_size_MHz": 2.69, "highest_NQR_line_MHz": 0.783}, "O2": {"Vzz_1e21_V_per_m2": 5.56, "asymmetry": 0.89, "isotope": "17O", "quadrupole_coupling_size_MHz": 3.44, "highest_NQR_line_MHz": 0.927}, "O3": {"Vzz_1e21_V_per_m2": -2.4, "asymmetry": 0.37, "isotope": "17O", "quadrupole_coupling_size_MHz": 1.49, "highest_NQR_line_MHz": 0.435}, "O4": {"Vzz_1e21_V_per_m2": 7.02, "asymmetry": 0.23, "isotope": "17O", "quadrupole_coupling_size_MHz": 4.34, "highest_NQR_line_MHz": 1.29}, "O5": {"Vzz_1e21_V_per_m2": 3.35, "asymmetry": 0.08, "isotope": "17O", "quadrupole_coupling_size_MHz": 2.07, "highest_NQR_line_MHz": 0.621}}}, "ground_state": {"method": "r²SCAN+U", "program": "dft", "energy_above_hull_meV_per_atom": 95, "magnetic_order": "antiferromagnetic"}, "notes_on_the_results": {"notes": ["By Löwdin's projections, In's p orbital along the axis of Vzz holds 0.41 electrons, and the two across it 0.43 each on average. These counts move charge from anions to cations, so they compare only between sites with like neighbours, and to about 0.03 electron. In our tests an imbalance of under 0.2 electron followed the gradient poorly.", "Where the asymmetry is near 1, Vzz's sign and axis say little.", "The remaining notes are on the crystal's structure and ground state.", "The crystal's relaxation began in space group Cmc2_1 with 18 atoms in the primitive cell, and didn't keep that symmetry.", "The crystal lies 95 meV per atom above another structure of this formula, one from our own calculations in space group Imma.", "The electrons with a U may settle in several states, and this is the lowest that a search found in this cell."]}, "run_times": {"this_property": ["r²SCAN+U single point with electric field gradients (36 atoms, 72 k-points, spin-polarised): 94 s on 16 vCPUs (AMD EPYC).", "r²SCAN+U single point (36 atoms, 72 k-points, spin-polarised): 99 s on 16 vCPUs (AMD EPYC).", "Together these used 51 vCPU-minutes."]}}